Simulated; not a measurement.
{"formula": "PuO2(IO3)2", "space_group": "P2_1/c", "property": "band gap", "method": {"name": "HSE06, without phonons or spin–orbit coupling", "program": "dft", "known_error": "We have no test on such magnets, and in our tests on four magnetic dioxides of actinides HSE06 missed the measured gap by 0.3 eV on average."}, "notes": ["The least direct gap is taken within one spin.", "HSE06's band edges were sought on its k-mesh, at points where the ground state's bands lie at or near their edges, and where its own levels pointed to a narrower gap. So a place that symmetry doesn't fix is usually taken from those bands, and is only rough.", "Spin–orbit coupling, which is left out, splits a partly filled f shell, and may change this gap markedly.", "Coordinates of k are in the reciprocal axes of the conventional cell.", "The remaining notes are on the crystal's structure and ground state.", "A partly filled 5f shell has several states in r²SCAN, and a calculation can end in one that is up to 0.1 eV per atom above the lowest, with another gap and another ranking of the magnetic orders.", "r²SCAN puts the filled 5f levels of plutonium too high and the empty ones too low, so the real gap may be much wider than r²SCAN's, as it was by 1.5 to 2 eV in our tests of three dioxides.", "r²SCAN+rVV10 can choose the wrong magnetic order, or give one to a crystal that really has none."], "caution": "The crystal's structure or ground state is in some doubt; see the notes after the results.", "structure": {"cell": {"a": 4.203, "b": 16.929, "c": 5.49, "beta": 118.68}, "sites": [["Pu", "2a", 0, 0, 0], ["I", "4e", 0.4131, 0.1635, 0.7509], ["O", "4e", 0.1533, 0.6328, 0.7255], ["O", "4e", 0.1839, 0.0499, 0.3177], ["O", "4e", 0.4262, 0.0643, 0.9002], ["O", "4e", 0.4133, 0.7189, 0.4314]], "relaxed_in": "r²SCAN+rVV10", "starting_structure": "a guess, made by putting other elements into another crystal's structure, and relaxing or resizing it with learned potentials"}, "values": {"band_gap_eV": 3.08, "gap_type": "indirect", "valence_top_at": "near k = (0.4, 0, 0)", "conduction_bottom_at": "zone-boundary point k = (0, 0, 0.5)", "least_direct_gap_eV": 3.15, "least_direct_gap_at": "near k = (0.02, 0, 0.37)", "band_gap_with_spin_orbit_eV": null}, "ground_state": {"method": "r²SCAN+rVV10", "program": "dft", "energy_above_hull_meV_per_atom": 0, "band_gap_eV": 1.44, "band_gap_with_spin_orbit_eV": 1.4, "magnetic_order": "ferromagnetic", "kind_of_order_is_decided_in_this_method": false}, "notes_on_the_results": {"notes": ["Both edges belong to the majority spin.", "HSE06 with spin–orbit coupling isn't set up here for magnets. The change that the coupling makes in r²SCAN+rVV10 would leave a gap of 3.04 eV, but what it does to this partly filled shell there needn't hold in HSE06.", "The remaining notes are on the crystal's structure and ground state.", "The ground state's moments on plutonium are the spins alone, without the orbital moments that spin–orbit coupling brings. The real moments on plutonium, and their order, may be quite different, or they may vanish.", "The magnetic order is undecided, since the lowest states are too close to rank with confidence."]}, "run_times": {"this_property": ["HSE06 single point with band energies, 2 runs (22 atoms, 20 k-points, bands at 8 k-points, spin-polarised): 18 to 22 min each on 16 vCPUs (Intel Xeon).", "PBEsol+U single point, 2 runs (22 atoms, 10 k-points, spin-polarised): 44 to 95 s each on 4 vCPUs (Intel Xeon).", "PBEsol+U single point (22 atoms, 10 k-points, spin-polarised): 47 s on 16 vCPUs (Intel Xeon).", "PBEsol+U search for the lowest filling of the orbitals (22 atoms, 10 k-points, spin-polarised, light settings): 6.8 min on 4 vCPUs (Intel Xeon).", "Together these used 12 vCPU-hours."]}}